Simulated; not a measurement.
{"formula": "K2PCl5", "space_group": "I4mm", "property": "relaxed structure and formation energy", "method": {"name": "r²SCAN+rVV10", "program": "dft"}, "notes": ["A learned potential took the relaxation's first steps, and DFT finished it. No distortion of lower symmetry was looked for, except any that an order of spins or orbitals brings, so the crystal may be unstable against one.", "The hull is built from a list of measured and predicted phases of these elements, in the same method. Most of those were relaxed by a learned potential and then loosely by DFT, which in a few left the potential's cell as it was.", "A label such as Cl1 counts that element's sites, in the structure's order.", "The formation energy is relative to bcc K, black P (measured enthalpies usually start from red P or else from white P, which lies higher) and Cl₂ molecules.", "Our list of phases has no other structure of this formula, so none was compared.", "The gap of a halide in r²SCAN+rVV10 is typically 25 to 35% too narrow, by our tests."], "values": {"formation_energy_eV_per_atom": -1.526, "energy_above_hull_meV_per_atom": 55, "cohesive_energy_eV_per_atom": 3.02, "band_gap_eV": 3.09, "gap_is_direct": false, "least_direct_gap_eV": 3.36, "density_g_per_cm3": 2.2, "volume_Å3_per_atom": 26.97, "magnetic_order": "none", "dimensions_of_bonding": 3, "is_polar": true, "nearest_neighbours_Å": {"P–Cl": 2.06, "K–Cl": 3.29}, "neighbours": {"K": "10 Cl (8 at 3.29 and 2 at 3.59 Å)", "P": "5 Cl (1 at 2.06 and 4 at 2.42 Å)", "Cl1": "1 P at 2.06 Å and 4 K at 3.59 Å", "Cl2": "1 P at 2.42 Å and 4 K at 3.29 Å"}, "lowest_mixture_of_other_formulas": [{"formula": "KCl", "space_group": "Fm-3m", "share_of_atoms": 0.5, "formation_energy_eV_per_atom": -2.288, "structure_is_from": "the Materials Project"}, {"formula": "PCl3", "space_group": "P2_12_12_1", "share_of_atoms": 0.5, "formation_energy_eV_per_atom": -0.875, "structure_is_by_analogy": true}], "energy_above_that_mixture_meV_per_atom": 55}, "structure": {"cell": {"a": 7.176, "c": 8.381}, "sites": [["K", "4b", 0, 0.5, 0], ["P", "2a", 0, 0, 0.2482], ["Cl", "2a", 0, 0, 0.0023], ["Cl", "8c", 0.2382, 0.2382, 0.25]], "relaxed_in": "r²SCAN+rVV10", "before_relaxation": {"source": "a calculated one from the Alexandria database", "space_group": "I4mm", "cell": {"a": 7.41, "c": 8.687}, "sites": [["K", "4b", 0, 0.5, 0], ["P", "2a", 0, 0, 0.2439], ["Cl", "2a", 0, 0, 0.0048], ["Cl", "8c", 0.232, 0.232, 0.251]]}}, "notes_on_the_results": {"notes": ["No moments survive from a start with parallel spins.", "The band gap is indirect, from the zone-boundary point k = (0.5, 0.5, 0.5) to the zone-boundary point k = (0.5, 0, 0.5). The least direct gap lies at the zone-boundary point k = (0.5, 0, 0.5). Here k is in the reciprocal axes of the conventional cell."], "on_the_method": {"known_error": "On compounds with a large volume per atom in our tests, it missed measured formation enthalpies by 0.06 eV per atom and volumes by 1.7% on average. Its competing phases and elements may have used any of our builds. Put on one zero, their energies agreed within 0.13 meV per atom in nine of ten, but about one magnetic run in fifty ended in another state."}}, "run_times": {"relaxation_and_ground_state": ["The learned potential PET-MAD, first guess at the structure, which DFT may not use (8 atoms): 11 s on 4 vCPUs (AMD EPYC).", "r²SCAN+rVV10 single point, 2 runs (8 atoms): 11 s (192 k-points) and 19 s (75 k-points, spin-polarised) on 4 vCPUs (Intel Xeon).", "r²SCAN+rVV10 relaxation (8 atoms, 75 k-points, 7 steps): 23 s on 4 vCPUs (Intel Xeon).", "r²SCAN+rVV10 single point with band energies, 2 runs (8 atoms, 75 k-points): 9 s (bands at 9 k-points) and 17 s (bands at 38 k-points) on 4 vCPUs (Intel Xeon).", "Together these used 6.0 vCPU-minutes."]}}